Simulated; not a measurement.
{"formula": "RbGa(SeO4)2", "space_group": "C2/m", "property": "electric field gradients and quadrupole couplings", "method": {"name": "r²SCAN", "program": "dft", "known_error": "In our tests on 74 crystals, 83 quadrupole couplings of various elements lay typically 10% from the measured ones, and within 25% four times in five, though small ones can be far off."}, "notes": ["The gradients are for atoms at rest. Vzz is the tensor's principal value of largest size. A coupling is the size of eQVzz/h, for the isotope's tabulated quadrupole moment Q (Stone, IAEA, INDC(NDS)-0833, 2021). A site's number counts its element's sites in the structure's order.", "The remaining notes are on the crystal's structure and ground state.", "The gap in r²SCAN is typically 20 to 30% too narrow, by our tests."], "values": {"sites": {"Rb": {"Vzz_1e21_V_per_m2": -4.27, "asymmetry": 0.38, "isotope": "87Rb", "quadrupole_coupling_size_MHz": 13.8, "highest_NQR_line_MHz": 7.06}, "Ga": {"Vzz_1e21_V_per_m2": 1.4, "asymmetry": 0.79, "Vzz_axis": "along c", "isotope": "69Ga", "quadrupole_coupling_size_MHz": 5.79, "highest_NQR_line_MHz": 3.18}, "Se": {"Vzz_1e21_V_per_m2": -5.96, "asymmetry": 0.32}, "O1": {"Vzz_1e21_V_per_m2": 18.3, "asymmetry": 0.33, "isotope": "17O", "quadrupole_coupling_size_MHz": 11.3, "highest_NQR_line_MHz": 3.32}, "O2": {"Vzz_1e21_V_per_m2": 18.3, "asymmetry": 0.03, "isotope": "17O", "quadrupole_coupling_size_MHz": 11.3, "highest_NQR_line_MHz": 3.4}, "O3": {"Vzz_1e21_V_per_m2": 17.6, "asymmetry": 0.27, "isotope": "17O", "quadrupole_coupling_size_MHz": 10.9, "highest_NQR_line_MHz": 3.22}}}, "structure": {"cell": {"a": 8.272, "b": 5.376, "c": 8.318, "beta": 96.36}, "sites": [["Rb", "2a", 0, 0, 0], ["Ga", "2c", 0, 0, 0.5], ["Se", "4i", 0.377, 0, 0.6885], ["O", "4i", 0.2358, 0, 0.5324], ["O", "4i", 0.3159, 0, 0.866], ["O", "8j", -0.0054, 0.252, 0.6731]], "relaxed_in": "r²SCAN", "starting_structure": "a calculated one from the Open Quantum Materials Database"}, "ground_state": {"method": "r²SCAN", "program": "dft", "energy_above_hull_meV_per_atom": 0, "magnetic_order": "none"}, "notes_on_the_results": {"notes": ["By Löwdin's projections, Ga's p orbital along the axis of Vzz holds 0.42 electrons, and the two across it 0.42 each on average. These counts move charge from anions to cations, so they compare only between sites with like neighbours, and to about 0.03 electron. In our tests an imbalance of under 0.2 electron followed the gradient poorly."]}, "run_times": {"this_property": ["r²SCAN single point with electric field gradients (12 atoms, 240 k-points): 21 s on 4 vCPUs (Intel Xeon).", "r²SCAN single point (12 atoms, 240 k-points): 44 s on 4 vCPUs (Intel Xeon).", "Together these used 4.3 vCPU-minutes."]}}